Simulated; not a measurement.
{"series": "CoCp(CO)2* + H* → Co(CO)2* + CpH* (CpH is cyclopentadiene, C5H6) (Cp is cyclopentadienyl, C5H5) on CoSi(100)", "what_changes": "the layer that covers the face", "about": "These values are gathered from the members' own records, and the series may have further members that aren't given here. A pair of members is compared in the methods that have both. The methods disagree on it if two put it in opposite orders, each by more than any stated margin, and it's otherwise too close to tell if one is within that margin. Signs are counted likewise. A percentage is null where the mean size is within the margin. Agreement between methods doesn't show that they're right.", "quantities": [{"quantity": "the top above the reactants, in eV", "methods_and_checks": ["Plane-wave PAW DFT. rev-vdW-DF2 made the structures and vibrations, from starts that learned potentials proposed, and r²SCAN+rVV10, optB88-vdW and RPBE are single points on those structures. optB88-vdW is close kin to rev-vdW-DF2, so their agreement shows little. RPBE has no dispersion, so it binds large fragments too weakly, to the slab and to each other. A star marks what is adsorbed. Energies are electronic, with no zero-point energy unless they say so. PET-MAD ran with D3 dispersion. A covered cell keeps its whole layer, and no barrier to getting through that is counted. Against 15 barriers of small molecules on Ru, Rh, Ir and NiAl, derived from measurements (three are those of functionals that match molecular beams, one of them RPBE), the mean absolute error was 0.41 eV (46% of the mean size) in rev-vdW-DF2, 0.50 (55%) in r²SCAN+rVV10, 0.35 (39%) in optB88-vdW and 0.16 (18%) in RPBE. On average rev-vdW-DF2 put the 7 from the gas 0.56 eV (77%) too low, the 5 splittings on the surface 0.29 eV (31%) too low and the 3 recombinations 0.28 eV (22%) too high. In rev-vdW-DF2, 29 differences between them of over 0.2 eV (0.87 on average) were 58% off, and 86% had the right sign. So rev-vdW-DF2 missed our pass mark (0.2 eV and 25%, with differences under 50% off and 85% right in sign). RPBE met it. Trends between faces are barely tested. No measured case had a halogen, a precursor or a large ligand, or was on Mo or a silicide. That check is of clean faces. Among spectators only two values were checked, water's binding among O on Ru and CO's barrier to burning among O on Rh (with 0.44 of a layer, against the measured 0.5), and the mean absolute error was 0.18 eV (20% of the mean size) in rev-vdW-DF2, 0.33 (37%) in r²SCAN+rVV10, 0.18 (21%) in optB88-vdW and 0.27 (30%) in RPBE. These are too few for a pass."], "members": [{"member": "none", "note": "On the lowest proposed path DFT couldn't converge this step's saddle, so the barrier is only an estimate, which may be too high or too low.", "r²SCAN+rVV10": 1.33, "optB88-vdW": 1.22, "RPBE": 1.2}, {"member": "H*, 24 in the cell, or 15.4 a nm²", "note": "On the lowest proposed path DFT couldn't converge this step's saddle, so the barrier is only an estimate, which may be too high or too low. Its own record lists doubts.", "r²SCAN+rVV10": 3.06, "optB88-vdW": 2.69, "RPBE": 2.66}]}]}